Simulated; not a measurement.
{"formula": "Tl2(HF2)F", "space_group": "Immm", "property": "refractive index and optical absorption", "method": {"name": "r²SCAN+rVV10 by independent particles, moved to HSE06's gap, without excitons, local fields, phonons or spin–orbit coupling", "program": "dft", "known_error": "In our tests on 54 crystals with direct gaps over 1.2 eV, it missed the refractive index measured below the gap by 3% on average, while Abbe numbers were about a quarter too high, and absorption near the edge was often only half the measured."}, "notes": ["Local fields would lower the index and the absorption most for light polarised perpendicular to its layers. In our tests on four layered semiconductors, that index less the one within the layers was 0.2 to 0.6 too high, so a large birefringence may be half the real one, and a small one many times too small or of the wrong sign. If p, d or f levels of Tl form a band edge, spin–orbit coupling mixes them, which can brighten a weak or forbidden transition, though not one that parity forbids, and can shrink the spread between polarisations.", "The onsets share the error of HSE06's gap. In our tests on ten halides of Tl or Pb, HSE06 without spin–orbit coupling missed the measured gap by 0.3 eV on average, either way.", "In our tests on five halides of Tl or Pb, HSE06's gap with the coupling was 0.4 to 1.0 eV narrower than the measured one.", "Coordinates of k are in the reciprocal axes of the conventional cell.", "The remaining notes are on the crystal's structure and ground state.", "Without spin–orbit coupling, the gap in r²SCAN+rVV10 of a halide of Tl or Pb is typically about 10% too narrow.", "With spin–orbit coupling a gap in r²SCAN+rVV10 is usually too narrow, so it needn't be nearer the real one than the gap without."], "caution": "Some of these results are doubtful; see the notes after them.", "structure": {"cell": {"a": 4.251, "b": 7.337, "c": 13.845}, "sites": [["Tl", "4g", 0, 0.2345, 0], ["Tl", "4i", 0, 0, 0.2792], ["H", "4j", 0.5, 0, 0.1327], ["F", "4j", 0.5, 0, 0.3868], ["F", "8l", 0, 0.3447, 0.3662]], "relaxed_in": "r²SCAN+rVV10", "starting_structure": "a calculated one from the Alexandria database"}, "values": {"refractive_index_at_long_wavelengths": 1.84, "electronic_permittivity": 3.39, "refractive_index_at_589_nm": 1.89, "refractive_index_at_589_nm_by_polarisation": {"along a": 1.84, "along b": 1.97, "along c": 1.86}, "birefringence_at_long_wavelengths": 0.102, "birefringence_at_589_nm": 0.121, "abbe_number": 22, "onset_of_direct_absorption_at_1_per_μm_eV": 4.32, "onset_above_band_gap_eV": 0.35, "onset_of_direct_absorption_at_10_per_μm_eV": 4.61, "direct_absorption_at_589_nm_per_μm": 0, "efficiency_of_an_ideal_solar_cell_0.5_μm_thick_by_direct_absorption_percent": 0.0}, "ground_state": {"method": "r²SCAN+rVV10", "program": "dft", "energy_above_hull_meV_per_atom": 30, "magnetic_order": "none"}, "notes_on_the_results": {"notes": ["Every transition is moved up by 0.70 eV, which makes the least direct gap 4.25 eV, as in HSE06. The band gap in HSE06 is 3.97 eV, and without phonons nothing is absorbed between the two.", "The transition across r²SCAN+rVV10's least direct gap, at a point near k = (0.49, 0, 0), is weak: its Kane energy 2|p|²/m is 0.32 eV, as a mean over polarisations (0.00 along a, 0.95 along b and 0.00 along c). The first transition at that point whose mean Kane energy is 1 eV or more lies 0.91 eV higher.", "Some polarisation reaches 1 per μm at 4.26 eV, and at 5.01 eV all of them do, a spread of 0.74 eV. By axis, it is first reached at 5.01 eV along a, 4.26 eV along b and 4.55 eV along c.", "Up to 11 eV, the mean ε₂, smoothed by 0.1 eV, has peaks of 3.9 at 6.3 eV and 3.9 at 8.9 eV.", "Spin–orbit coupling, which is left out, narrows the least direct gap by 0.17 eV, and may move the onsets by as much.", "The remaining notes are on the crystal's structure and ground state.", "The crystal's relaxation began in space group C2/m with 12 atoms in the primitive cell, and ended within 0.03 Å of the higher symmetry of space group Immm."]}, "run_times": {"this_property": ["HSE06 single point with band energies (12 atoms, 36 k-points, bands at 7 k-points): 9 s on 16 vCPUs (AMD EPYC).", "r²SCAN+rVV10 single point with independent-particle optics (12 atoms, 80 k-points, 92 bands, k·p interpolation between the k-points): 86 s on 4 vCPUs (Intel Xeon).", "r²SCAN+rVV10 single point with independent-particle optics (12 atoms, 80 k-points, 1 k-point for the optics, 24 empty bands): 29 s on 4 vCPUs (Intel Xeon).", "Together these used 10 vCPU-minutes."]}}